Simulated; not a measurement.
{"formula": "La2Co2SnGeC", "space_group": "Cm", "property": "optical response and colour of a metal", "method": {"name": "r²SCAN", "program": "dft", "known_error": "In our tests on 21 metals, its reflectance near 633 nm missed the measured one by 4 percentage points in the median, but by 19 to 28 in copper, TiN and AuAl₂, and in an earlier test by 38 in VN."}, "notes": ["The spectrum is that of independent particles, without local fields or spin–orbit coupling. The free electrons' damping isn't calculated, but taken as 0.1 eV. The transitions between bands are smeared by 0.1 eV, and their lifetimes, which would smooth peaks and dips, are left out.", "A reflectance is a flat surface's at normal incidence, and the colour is that of its mirror reflection in daylight. They and ε are means over polarisations. The film is free-standing and has that mean ε, and the sunlight is AM1.5G. The sphere is far smaller than the wavelength, and a value for a range is a mean over photon energy.", "r²SCAN misplaces the f levels of La, so the transitions from or to them are unreliable.", "The lowest plasmon is taken as the first energy at which ε₁ rises through zero with an ε₂ under 2, or under 5 if that zero is sharp. The strongest peak of energy loss can lie far higher. Over 8 eV ε₁ often grazes zero, so the plasmon can be many eV wide, and another zero could have counted. Its energy hasn't been tested against measurement.", "The remaining notes are on the crystal's structure and ground state.", "r²SCAN puts the magnetic metals Cr, Fe and Co too low in energy beside many of their compounds, so one that has been made can seem unstable, most of all where that element is among its competing phases."], "structure": {"cell": {"a": 11.192, "b": 4.252, "c": 7.316, "beta": 128.05}, "sites": [["La", "2a", 0, 0, 0], ["La", "2a", 0.1121, 0, 0.6373], ["Co", "2a", 0.3641, 0, 0.5576], ["Co", "2a", 0.7255, 0, 0.0764], ["Sn", "2a", 0.3796, 0, 0.2149], ["Ge", "2a", 0.7392, 0, 0.426], ["C", "2a", 0.5472, 0, 0.8132]], "relaxed_in": "r²SCAN", "starting_structure": "a calculated one from the Open Quantum Materials Database"}, "values": {"unscreened_plasma_energy_of_free_electrons_eV": 3.09, "least_unscreened_plasma_energy_over_polarisations_eV": 2.67, "polarisation_of_plasmon_and_onset": "in the direction in which the crystal conducts best", "lowest_plasmon_eV": 13.94, "interband_onset_eV": null, "reflectance_percent": {"450 nm": 44, "550 nm": 45, "633 nm": 48, "650 nm": 48}, "permittivity_at_633_nm": {"ε1": 3.0, "ε2": 17}, "interband_ε2": {"0.5 eV": 35, "0.75 eV": 26, "1 eV": 24, "1.25 eV": 24, "1.5 eV": 21, "2 eV": 16, "3 eV": 12, "5 eV": 9.8}, "colour_CIELAB": {"L*": 73, "a*": 2, "b*": 2, "C*": 3}, "sunlight_absorbed_by_an_opaque_piece_percent": 50, "daylight_through_a_10_nm_film_percent": 30, "width_of_hyperbolic_range_eV": 0.0, "absorption_of_a_small_sphere_in_water_um2_per_um3": {"400 to 700 nm": 16, "700 to 1350 nm": 5.8}, "mean_interband_ε2_from_800_to_2500_nm": 25}, "ground_state": {"method": "r²SCAN", "program": "dft", "energy_above_hull_meV_per_atom": 51, "magnetic_order": "none"}, "notes_on_the_results": {"notes": ["The free electrons' plasma energy is 3.09 eV (3.3 nearly perpendicular to the bc plane, 3.3 along b and 2.7 at 3° from c). The plasmon is given for light polarised in the direction in which the crystal conducts best. That polarisation's ε₁ first rises through zero at 0.75 eV, but with an ε₂ of 38 that is too damped to count as a plasmon. The lowest zero that is sharp, or has little loss, is the plasmon at 13.94 eV.", "For light polarised in the direction in which the crystal conducts best, the ε₂ of the transitions between bands is already over 1 at 0.3 eV, the lowest energy that is looked at, so no onset is given. A clear window, in which it stays under 1 just above the plasmon, is looked for only where the plasmon lies under 5 eV.", "At 633 nm, depending on the polarisation, the reflectance runs from 45 to 53%, a contrast of 7 points by the unrounded values.", "The absorption of a small sphere of it in water has no strong, clear peak between 0.5 and 5 eV, but rises to 48 μm² per μm³ by 5 eV. The sphere's plasmon needs ε₁ near −3.5 and a small ε₂.", "From 2.72 eV to 5.04 eV, ε₁ is negative for one polarisation and positive for another, and that is the widest of several such stretches. But to count as hyperbolic it has to be larger in size than ε₂ in both, and no such range is 0.05 eV wide. Within that stretch it comes nearest at 3.88 eV, where ε is −2.5 + 10i nearly perpendicular to the bc plane and 2.3 + 8.8i along b."]}, "run_times": {"this_property": ["r²SCAN single point with independent-particle optics (7 atoms, 400 k-points, 119 bands, k·p interpolation between the k-points): 3.1 min on 4 vCPUs (AMD EPYC)."]}}